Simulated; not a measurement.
{"formula": "Sr2ScZn3Sn4", "space_group": "P-4m2", "property": "orbital make-up of the electronic states", "method": {"name": "r²SCAN, with Löwdin's projections of the states", "program": "our DFT code", "known_error": "In our tests on 61 crystals, our DFT code and VASP agreed within 0.05 eV on a centre and 1 point on a share nine times in ten, but another choice of orbitals often changes a share by 10 to 60% of itself, and typically moves a centre by 0.1 eV, or by 0.3 for an early metal's d and 0.7 for a metal's p."}, "notes": ["Our DFT code projects the states on free atoms' orbitals, made orthogonal by Löwdin's method, and our own script averages over energy, so counts and shares are approximate.", "A shell's centre is the mean energy of the middle 80% of its filled states, over all its element's atoms, and its marks are the means around their 10% and 90% points. Its count includes its share of the bonds, so a formally empty shell has one too.", "In our tests against measurement (in arXiv:1505.05245 and arXiv:2007.11150), r²SCAN put the d states of Zn and Cd 1.6 to 3.2 eV too high.", "Energies are from the Fermi level, and states are counted down to −17 eV. A shell may have gaps between its marks, so its centre is a mean and needn't be a level. Weight in a distant band can pull a mark far out, and the centre too.", "Densities of states are of both spins, and are converged to about 5%, except beside narrow peaks and in dips. Those at the Fermi level are averaged over about 0.1 eV, so beside a steep edge they take in its tail.", "The rest of the states lies in shells that aren't named, such as most elements' outer s, or in no orbital, as between the atoms. Most metals' empty p shells aren't projected on, so their neighbours' counts and shares take in part of that weight.", "The empty d shell of Sr is projected on for the shares, and not for the counts.", "The d shells of Sr and Sc are wide enough to take in part of the neighbours' states, so their weight in the filled states and at the Fermi level can be too high.", "These states are calculated without spin–orbit coupling, which would split Sn 5p."], "structure": {"cell": {"a": 4.687, "c": 11.634}, "sites": [["Sr", "2g", 0, 0.5, 0.2651], ["Sc", "1a", 0, 0, 0], ["Zn", "1b", 0.5, 0.5, 0], ["Zn", "2g", 0, 0.5, 0.6292], ["Sn", "1c", 0.5, 0.5, 0.5], ["Sn", "1d", 0, 0, 0.5], ["Sn", "2g", 0, 0.5, 0.8578]], "relaxed_in": "r²SCAN", "starting_structure": "a calculated one from the Alexandria database"}, "values": {"filled_shells": {"Sc 3d": {"electrons_per_atom": 1.9, "centre_eV": -1.76, "lower_mark_eV": -5.3, "upper_mark_eV": -0.3}, "Zn 3d": {"electrons_per_atom": 10.0, "centre_eV": -7.9, "lower_mark_eV": -8.2, "upper_mark_eV": -7.5}, "Sn 5s": {"electrons_per_atom": 1.7, "centre_eV": -7.62, "lower_mark_eV": -9.7, "upper_mark_eV": -3.4}, "Sn 5p": {"electrons_per_atom": 3.7, "centre_eV": -2.71, "lower_mark_eV": -6.2, "upper_mark_eV": -1.1}}, "states_at_the_fermi_level_per_eV_per_atom": 0.36, "mean_states_per_eV_per_atom_in_ranges_from_the_fermi_level": {"−1.5 to 0 eV": 0.33, "−0.3 to 0 eV": 0.29, "0 to 0.3 eV": 0.42, "0 to 1.5 eV": 0.57}, "shares_at_the_fermi_level_percent": {"Sc 3d": 32, "Sn 5p": 23, "Sr 4d": 17, "Sn 5s": 5, "Zn 3d": 1, "the rest": 22}, "states_at_the_fermi_level_per_eV_per_atom_of_its_element": {"Sr 4d": 0.31, "Sc 3d": 1.15, "Zn 3d": 0.007, "Sn 5s": 0.048, "Sn 5p": 0.2}}, "ground_state": {"method": "r²SCAN", "program": "our DFT code", "energy_above_hull_meV_per_atom": 50, "magnetic_order": "none"}, "notes_on_the_results": {"notes": ["Within 1.5 eV of the Fermi level the density of states, per eV and atom and averaged over about 0.1 eV, is highest (1.11) at +1.40 eV. Within 1.5 eV of the Fermi level it is lowest (0.079) at −0.55 eV."]}, "run_times": {"this_property": ["Our DFT code, r²SCAN single point with density of states, 2 runs (10 atoms, 192 k-points, 1,176-point k-mesh for the density of states): 32 to 36 s each on 16 vCPUs (AMD EPYC).", "Of these, the runs added for the analysis of the shells (methods run: r²SCAN) used 8.5 vCPU-minutes.", "Of these, the runs added for the analysis of the Fermi level (methods run: r²SCAN) used 9.6 vCPU-minutes.", "A calculation may also rest on runs that weren't added for it."]}}